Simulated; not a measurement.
{"formula": "RbIn3S5", "space_group": "P2/m", "property": "effective masses", "method": {"name": "r²SCAN+rVV10 without spin–orbit coupling or phonons, as the bare bands' conductivity masses, averaged over each edge's carriers at 300 K", "program": "The DFT code and BoltzTraP2 26.3.1", "known_error": "In our tests against HSE06 with spin–orbit coupling, r²SCAN's mean masses were 8% off for the electrons of 12 semiconductors and 13% off for the holes of nine, which were mostly too light."}, "notes": ["A carrier's mass is the harmonic mean over directions.", "The distance to the next band is the least at one k-point, among the states within 0.1 eV of the edge.", "Coordinates of k are in the reciprocal axes of the conventional cell.", "The remaining notes are on the crystal's structure and ground state.", "The gap in r²SCAN+rVV10 is typically 20 to 30% too narrow, by our tests."], "caution": "Some of these results are doubtful; see the notes after them.", "values": {"electron_mass_mₑ": 0.5, "electron_masses_by_direction_mₑ": {"at 9° from c": 0.69, "across that direction": 0.44}, "electron_density_of_states_mass_mₑ": 0.63, "effective_density_of_conduction_states_at_300_K_per_cm3": 1.3e+19, "conduction_bottom_at": "zone-boundary point k = (0.5, 0.5, −0.5)", "distance_to_the_next_conduction_band_eV": 0.61, "hole_mass_mₑ": 2.4, "hole_masses_by_direction_mₑ": {"along b": 1.0, "at 14° from a": 4.4, "at 14° from the normal to the ab plane": 35}, "hole_density_of_states_mass_mₑ": 4.9, "effective_density_of_valence_states_at_300_K_per_cm3": 2.7e+20, "valence_top_at": "zone-boundary point k = (0.5, 0.5, 0)", "distance_to_the_next_valence_band_eV": 0.01}, "structure": {"cell": {"a": 12.337, "b": 3.786, "c": 15.347, "beta": 112.49}, "sites": [["Rb", "1a", 0, 0, 0], ["Rb", "2n", 0.3628, 0.5, 0.5733], ["In", "1f", 0, 0.5, 0.5], ["In", "2m", 0.0202, 0, 0.7145], ["In", "2m", 0.3821, 0, 0.0697], ["In", "2n", 0.2778, 0.5, 0.273], ["In", "2n", 0.3251, 0.5, 0.8337], ["S", "1e", 0.5, 0.5, 0], ["S", "2m", 0.1188, 0, 0.4578], ["S", "2m", 0.2289, 0, 0.897], ["S", "2m", 0.3767, 0, 0.3735], ["S", "2m", 0.434, 0, 0.7812], ["S", "2n", 0.0586, 0.5, 0.2107], ["S", "2n", 0.1439, 0.5, 0.6782], ["S", "2n", 0.2667, 0.5, 0.1069]], "relaxed_in": "r²SCAN+rVV10", "starting_structure": "a calculated one from the Materials Project"}, "ground_state": {"method": "r²SCAN+rVV10", "program": "dft", "energy_above_hull_meV_per_atom": 0, "magnetic_order": "none"}, "notes_on_the_results": {"notes": ["The valence band comes within 0.02 eV of its top at the zone-boundary point k = (0.5, 0.5, −0.5) too.", "HSE06 puts the conduction bottom at Γ, so the electrons' masses may differ from these.", "HSE06 puts the valence top at Γ, so the holes' masses may differ from these."]}, "run_times": {"this_property": ["r²SCAN+rVV10 single point with band energies, 6 runs (27 atoms, 18 k-points): from 15 s (bands at 28 k-points) to 68 s (bands at 253 k-points) on 16 vCPUs (AMD EPYC), summing to 5.0 min.", "BoltzTraP2, band interpolation and Boltzmann transport (27 atoms, 9 bands, 703 irreducible k-points): 18 s on 4 vCPUs (AMD EPYC).", "Together these used 81 vCPU-minutes."]}}